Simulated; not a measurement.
{"series": "Ga0.75Sc0.25N with n Al on cation sites, in a cell of 48 formula units, stress-free", "what_changes": "the number n", "about": "These values are gathered from the members' own records, and the series may have further members that aren't given here. A pair of members is compared in the methods that have both. The methods disagree on it if two put it in opposite orders, each by more than any stated margin, and it's otherwise too close to tell if one is within that margin. Signs are counted likewise. A percentage is null where the mean size is within the margin. Agreement between methods doesn't show that they're right.", "quantities": [{"quantity": "the rock salt phase's energy over the wurtzite phase's, in meV per formula unit", "methods_and_checks": ["DFT, from structures that the learned potential PET-MAD proposed. Each semilocal functional has its own relaxations, and any other method is a single point on those of r²SCAN+rVV10. Rock salt's cations are always quasi-random. The nearest checks against measurements follow, for r²SCAN+rVV10. The dopant's share past which rock salt is lower than wurtzite, against where it first appears in films: 33% off on 4 values (mark 25%). This missed our marks. It's 49% against 35 to 40% in AlScN, 37% against 58% in ZnMgO, and 19% against 30% in AlCrN."], "members": [{"member": "n = 0 (Ga36Sc12N48)", "r²SCAN+rVV10": 472.4, "r²SCAN": 528.8, "PBEsol": 446.8, "LDA": 443.6, "HSE06": 536.8}, {"member": "n = 4 (Ga32Sc12Al4N48)", "r²SCAN+rVV10": 442.3, "r²SCAN": 497.3, "PBEsol": 409.7, "LDA": 404.7, "HSE06": 499.1}, {"member": "n = 8 (Ga28Sc12Al8N48)", "r²SCAN+rVV10": 411.7, "r²SCAN": 465.5, "PBEsol": 371.6, "LDA": 364.5, "HSE06": 461.4}, {"member": "n = 12 (Ga24Sc12Al12N48)", "r²SCAN+rVV10": 381.9, "r²SCAN": 434.3, "PBEsol": 335.0, "LDA": 326.0, "HSE06": 424.1}, {"member": "n = 16 (Ga20Al16Sc12N48)", "r²SCAN+rVV10": 350.9, "r²SCAN": 402.0, "PBEsol": 297.2, "LDA": 286.4, "HSE06": 385.9}, {"member": "n = 24 (Al24Sc12Ga12N48)", "r²SCAN+rVV10": 279.6, "r²SCAN": 328.1, "PBEsol": 213.2, "LDA": 198.3, "HSE06": 301.2}], "agreement": {"margin": 2.0, "all methods": {"on_each_member's_sign": {"agree": 6, "disagree": 0}, "on_each_pair's_order": {"agree": 15, "disagree": 0}}, "r²SCAN against r²SCAN+rVV10": {"on_each_member's_sign": {"agree": 6, "disagree": 0}, "on_each_pair's_order": {"agree": 15, "disagree": 0}, "mean_difference": 52.9, "mean_absolute_difference_as_percent_of_the_mean_size": 13.6, "mean_absolute_difference_in_changes_between_members_as_percent_of_their_mean_size": 4.1}, "PBEsol against r²SCAN+rVV10": {"on_each_member's_sign": {"agree": 6, "disagree": 0}, "on_each_pair's_order": {"agree": 15, "disagree": 0}, "mean_difference": -44.2, "mean_absolute_difference_as_percent_of_the_mean_size": 11.3, "mean_absolute_difference_in_changes_between_members_as_percent_of_their_mean_size": 21.6}, "LDA against r²SCAN+rVV10": {"on_each_member's_sign": {"agree": 6, "disagree": 0}, "on_each_pair's_order": {"agree": 15, "disagree": 0}, "mean_difference": -52.5, "mean_absolute_difference_as_percent_of_the_mean_size": 13.5, "mean_absolute_difference_in_changes_between_members_as_percent_of_their_mean_size": 27.8}, "HSE06 against r²SCAN+rVV10": {"on_each_member's_sign": {"agree": 6, "disagree": 0}, "on_each_pair's_order": {"agree": 15, "disagree": 0}, "mean_difference": 44.9, "mean_absolute_difference_as_percent_of_the_mean_size": 11.5, "mean_absolute_difference_in_changes_between_members_as_percent_of_their_mean_size": 22.6}}}, {"quantity": "the wurtzite phase's gap, in eV", "methods_and_checks": ["DFT, from structures that the learned potential PET-MAD proposed. Each semilocal functional has its own relaxations, and any other method is a single point on those of r²SCAN+rVV10. The gap counts a defect's level. The nearest checks against measurements follow. The HSE06 gap, against AlScN, AlBN, AlYN and ZnMgO films: 12% off on 13 values (mark 10%); the changes are 39% off; 7 of 8 go the right way. This missed our marks."], "members": [{"member": "n = 0 (Ga36Sc12N48)", "r²SCAN+rVV10": 2.83, "r²SCAN": 2.83, "PBEsol": 2.38, "LDA": 2.59, "HSE06": 3.66}, {"member": "n = 4 (Ga32Sc12Al4N48)", "r²SCAN+rVV10": 2.98, "r²SCAN": 2.99, "PBEsol": 2.52, "LDA": 2.73, "HSE06": 3.8}, {"member": "n = 8 (Ga28Sc12Al8N48)", "r²SCAN+rVV10": 3.15, "r²SCAN": 3.16, "PBEsol": 2.67, "LDA": 2.88, "HSE06": 3.97}, {"member": "n = 12 (Ga24Sc12Al12N48)", "r²SCAN+rVV10": 3.32, "r²SCAN": 3.34, "PBEsol": 2.82, "LDA": 3.03, "HSE06": 4.13}, {"member": "n = 16 (Ga20Al16Sc12N48)", "r²SCAN+rVV10": 3.49, "r²SCAN": 3.5, "PBEsol": 2.97, "LDA": 3.18, "HSE06": 4.29}, {"member": "n = 24 (Al24Sc12Ga12N48)", "r²SCAN+rVV10": 3.82, "r²SCAN": 3.84, "PBEsol": 3.27, "LDA": 3.45, "HSE06": 4.6}], "agreement": {"margin": 0.03, "all methods": {"on_each_member's_sign": {"agree": 6, "disagree": 0}, "on_each_pair's_order": {"agree": 15, "disagree": 0}}, "r²SCAN against r²SCAN+rVV10": {"on_each_member's_sign": {"agree": 6, "disagree": 0}, "on_each_pair's_order": {"agree": 15, "disagree": 0}, "mean_difference": 0.0117, "mean_absolute_difference_as_percent_of_the_mean_size": 0.4, "mean_absolute_difference_in_changes_between_members_as_percent_of_their_mean_size": 2.0}, "PBEsol against r²SCAN+rVV10": {"on_each_member's_sign": {"agree": 6, "disagree": 0}, "on_each_pair's_order": {"agree": 15, "disagree": 0}, "mean_difference": -0.493, "mean_absolute_difference_as_percent_of_the_mean_size": 15.1, "mean_absolute_difference_in_changes_between_members_as_percent_of_their_mean_size": 10.5}, "LDA against r²SCAN+rVV10": {"on_each_member's_sign": {"agree": 6, "disagree": 0}, "on_each_pair's_order": {"agree": 15, "disagree": 0}, "mean_difference": -0.288, "mean_absolute_difference_as_percent_of_the_mean_size": 8.8, "mean_absolute_difference_in_changes_between_members_as_percent_of_their_mean_size": 12.8}, "HSE06 against r²SCAN+rVV10": {"on_each_member's_sign": {"agree": 6, "disagree": 0}, "on_each_pair's_order": {"agree": 15, "disagree": 0}, "mean_difference": 0.81, "mean_absolute_difference_as_percent_of_the_mean_size": 24.8, "mean_absolute_difference_in_changes_between_members_as_percent_of_their_mean_size": 4.8}}}, {"quantity": "the barrier to uniform reversal by the layered hexagonal structure, in meV per formula unit", "methods_and_checks": ["DFT, from structures that the learned potential PET-MAD proposed. Each semilocal functional has its own relaxations, and any other method is a single point on those of r²SCAN+rVV10. A barrier is its top over the starting state, so it leaves out the larger climb from any lower structure on the way. Barriers have no measured values. The nearest checks against measurements follow, for r²SCAN+rVV10. The steepest slope of a uniform reversal's energy against its polarisation, in stress-free cells, against alloy films' coercive fields: 4.0 times as large on 9 values (mark 50%). This missed our marks. In clamped AlScN it's 6 times. Films switch by nuclei and moving walls. That slope's relative changes, against those of coercive fields: the changes are 39% off; 12 of 14 go the right way. This met our marks."], "members": [{"member": "n = 0 (Ga36Sc12N48)", "r²SCAN+rVV10": 268.2, "r²SCAN": 278.8, "PBEsol": 248.3, "LDA": 252.1, "HSE06": 276.1}, {"member": "n = 4 (Ga32Sc12Al4N48)", "r²SCAN+rVV10": 253.9, "r²SCAN": 264.7, "PBEsol": 231.8, "LDA": 234.3, "HSE06": 261.1}, {"member": "n = 8 (Ga28Sc12Al8N48)", "r²SCAN+rVV10": 237.1, "r²SCAN": 248.1, "PBEsol": 213.1, "LDA": 214.3, "HSE06": 243.5}, {"member": "n = 12 (Ga24Sc12Al12N48)", "r²SCAN+rVV10": 222.9, "r²SCAN": 234.1, "PBEsol": 196.9, "LDA": 196.8, "HSE06": 228.3}, {"member": "n = 16 (Ga20Al16Sc12N48)", "r²SCAN+rVV10": 209.2, "r²SCAN": 220.4, "PBEsol": 180.9, "LDA": 179.5, "HSE06": 213.4}, {"member": "n = 24 (Al24Sc12Ga12N48)", "r²SCAN+rVV10": 172.1, "r²SCAN": 183.2, "PBEsol": 140.3, "LDA": 136.3, "HSE06": 173.8}], "agreement": {"margin": 2.0, "all methods": {"on_each_member's_sign": {"agree": 6, "disagree": 0}, "on_each_pair's_order": {"agree": 15, "disagree": 0}}, "r²SCAN against r²SCAN+rVV10": {"on_each_member's_sign": {"agree": 6, "disagree": 0}, "on_each_pair's_order": {"agree": 15, "disagree": 0}, "mean_difference": 11.0, "mean_absolute_difference_as_percent_of_the_mean_size": 4.8, "mean_absolute_difference_in_changes_between_members_as_percent_of_their_mean_size": 0.7}, "PBEsol against r²SCAN+rVV10": {"on_each_member's_sign": {"agree": 6, "disagree": 0}, "on_each_pair's_order": {"agree": 15, "disagree": 0}, "mean_difference": -25.3, "mean_absolute_difference_as_percent_of_the_mean_size": 11.2, "mean_absolute_difference_in_changes_between_members_as_percent_of_their_mean_size": 12.7}, "LDA against r²SCAN+rVV10": {"on_each_member's_sign": {"agree": 6, "disagree": 0}, "on_each_pair's_order": {"agree": 15, "disagree": 0}, "mean_difference": -25.0, "mean_absolute_difference_as_percent_of_the_mean_size": 11.0, "mean_absolute_difference_in_changes_between_members_as_percent_of_their_mean_size": 21.0}, "HSE06 against r²SCAN+rVV10": {"on_each_member's_sign": {"agree": 6, "disagree": 0}, "on_each_pair's_order": {"agree": 15, "disagree": 0}, "mean_difference": 5.47, "mean_absolute_difference_as_percent_of_the_mean_size": 2.4, "mean_absolute_difference_in_changes_between_members_as_percent_of_their_mean_size": 6.5}}}, {"quantity": "the barrier on the lowest free path found, in meV per formula unit", "methods_and_checks": ["DFT, from structures that the learned potential PET-MAD proposed. Each semilocal functional has its own relaxations, and any other method is a single point on those of r²SCAN+rVV10. A barrier is its top over the starting state, so it leaves out the larger climb from any lower structure on the way. On a free path the rows of atoms needn't reverse in step, so its barrier depends on the cell's size. The main method is r²SCAN+rVV10. The other methods have only the saddle that is highest in the main one. Barriers have no measured values. The nearest checks against measurements follow, for r²SCAN+rVV10. The steepest slope of a uniform reversal's energy against its polarisation, in stress-free cells, against alloy films' coercive fields: 4.0 times as large on 9 values (mark 50%). This missed our marks. In clamped AlScN it's 6 times. Films switch by nuclei and moving walls. That slope's relative changes, against those of coercive fields: the changes are 39% off; 12 of 14 go the right way. This met our marks."], "members": [{"member": "n = 0 (Ga36Sc12N48)", "r²SCAN+rVV10": 95.4, "r²SCAN": 90.7, "PBEsol": 88.7, "LDA": 94.4, "HSE06": 88.1}, {"member": "n = 4 (Ga32Sc12Al4N48)", "r²SCAN+rVV10": 91.8, "r²SCAN": 87.4, "PBEsol": 85.7, "LDA": 91.1, "HSE06": 85.0}, {"member": "n = 8 (Ga28Sc12Al8N48)", "r²SCAN+rVV10": 89.7, "r²SCAN": 85.5, "PBEsol": 83.8, "LDA": 88.8, "HSE06": 83.3}, {"member": "n = 12 (Ga24Sc12Al12N48)", "r²SCAN+rVV10": 84.8, "r²SCAN": 81.0, "PBEsol": 79.2, "LDA": 83.7, "HSE06": 79.0}, {"member": "n = 16 (Ga20Al16Sc12N48)", "r²SCAN+rVV10": 85.8, "r²SCAN": 82.8, "PBEsol": 80.7, "LDA": 84.3, "HSE06": 81.3}, {"member": "n = 24 (Al24Sc12Ga12N48)", "r²SCAN+rVV10": 80.6, "r²SCAN": 78.0, "PBEsol": 76.2, "LDA": 79.1, "HSE06": 76.8}], "agreement": {"margin": 2.0, "all methods": {"on_each_member's_sign": {"agree": 6, "disagree": 0}, "on_each_pair's_order": {"agree": 12, "disagree": 0, "too_close_to_tell": 3}}, "r²SCAN against r²SCAN+rVV10": {"on_each_member's_sign": {"agree": 6, "disagree": 0}, "on_each_pair's_order": {"agree": 13, "disagree": 0, "too_close_to_tell": 2}, "mean_difference": -3.78, "mean_absolute_difference_as_percent_of_the_mean_size": 4.3, "mean_absolute_difference_in_changes_between_members_as_percent_of_their_mean_size": 15.3}, "PBEsol against r²SCAN+rVV10": {"on_each_member's_sign": {"agree": 6, "disagree": 0}, "on_each_pair's_order": {"agree": 13, "disagree": 0, "too_close_to_tell": 2}, "mean_difference": -5.63, "mean_absolute_difference_as_percent_of_the_mean_size": 6.4, "mean_absolute_difference_in_changes_between_members_as_percent_of_their_mean_size": 15.0}, "LDA against r²SCAN+rVV10": {"on_each_member's_sign": {"agree": 6, "disagree": 0}, "on_each_pair's_order": {"agree": 14, "disagree": 0, "too_close_to_tell": 1}, "mean_difference": -1.12, "mean_absolute_difference_as_percent_of_the_mean_size": 1.3, "mean_absolute_difference_in_changes_between_members_as_percent_of_their_mean_size": 6.0}, "HSE06 against r²SCAN+rVV10": {"on_each_member's_sign": {"agree": 6, "disagree": 0}, "on_each_pair's_order": {"agree": 12, "disagree": 0, "too_close_to_tell": 3}, "mean_difference": -5.77, "mean_absolute_difference_as_percent_of_the_mean_size": 6.6, "mean_absolute_difference_in_changes_between_members_as_percent_of_their_mean_size": 25.3}}}, {"quantity": "the polarisation that reverses by the layered hexagonal structure, in μC/cm²", "methods_and_checks": ["DFT, from structures that the learned potential PET-MAD proposed. Each semilocal functional has its own relaxations, and any other method is a single point on those of r²SCAN+rVV10. The nearest checks against measurements follow, for r²SCAN+rVV10. The polarisation, against the remanent one of AlScN, AlBN, AlYN, AlGdN, GaScN and ZnMgO films: 7% off on 15 values (mark 10%); the changes are 37% off; 6 of 6 go the right way. This met our marks."], "members": [{"member": "n = 0 (Ga36Sc12N48)", "r²SCAN+rVV10": 121.4, "r²SCAN": 121.1, "PBEsol": 121.5, "LDA": 123.7}, {"member": "n = 4 (Ga32Sc12Al4N48)", "r²SCAN+rVV10": 121.0, "r²SCAN": 120.8, "PBEsol": 121.1, "LDA": 123.2}, {"member": "n = 8 (Ga28Sc12Al8N48)", "r²SCAN+rVV10": 120.6, "r²SCAN": 120.5, "PBEsol": 120.6, "LDA": 122.6}, {"member": "n = 12 (Ga24Sc12Al12N48)", "r²SCAN+rVV10": 120.3, "r²SCAN": 120.3, "PBEsol": 120.2, "LDA": 122.1}, {"member": "n = 16 (Ga20Al16Sc12N48)", "r²SCAN+rVV10": 119.8, "r²SCAN": 119.9, "PBEsol": 119.7, "LDA": 121.5}, {"member": "n = 24 (Al24Sc12Ga12N48)", "r²SCAN+rVV10": 118.9, "r²SCAN": 119.0, "PBEsol": 118.3, "LDA": 119.8}], "agreement": {"margin": 0.3, "all methods": {"on_each_member's_sign": {"agree": 6, "disagree": 0}, "on_each_pair's_order": {"agree": 12, "disagree": 0, "too_close_to_tell": 3}}, "r²SCAN against r²SCAN+rVV10": {"on_each_member's_sign": {"agree": 6, "disagree": 0}, "on_each_pair's_order": {"agree": 12, "disagree": 0, "too_close_to_tell": 3}, "mean_difference": -0.0667, "mean_absolute_difference_as_percent_of_the_mean_size": 0.1, "mean_absolute_difference_in_changes_between_members_as_percent_of_their_mean_size": 18.3}, "PBEsol against r²SCAN+rVV10": {"on_each_member's_sign": {"agree": 6, "disagree": 0}, "on_each_pair's_order": {"agree": 14, "disagree": 0, "too_close_to_tell": 1}, "mean_difference": -0.1, "mean_absolute_difference_as_percent_of_the_mean_size": 0.1, "mean_absolute_difference_in_changes_between_members_as_percent_of_their_mean_size": 25.6}, "LDA against r²SCAN+rVV10": {"on_each_member's_sign": {"agree": 6, "disagree": 0}, "on_each_pair's_order": {"agree": 14, "disagree": 0, "too_close_to_tell": 1}, "mean_difference": 1.82, "mean_absolute_difference_as_percent_of_the_mean_size": 1.5, "mean_absolute_difference_in_changes_between_members_as_percent_of_their_mean_size": 53.0}}}]}